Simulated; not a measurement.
{"formula": "TaFeSi", "space_group": "P-62m", "property": "Bader charges", "method": {"name": "r²SCAN, with Bader's analysis of the density", "program": "our DFT code", "known_error": "In our tests on over 100 crystals, our DFT code's and VASP's mean charges of an element differed by 0.01 e in the median, and by about 0.3 e at most, in perchlorates, where our DFT code's match a calculation with all the electrons."}, "notes": ["Sites are numbered by element in the order of the structure's list, and are given only where an element's atoms differ by 0.05 e or more.", "A Bader charge is not an oxidation state: in a salt it's usually smaller, and in an alloy it also counts how the atoms share the space.", "Our own script averages the atoms' charges, and gives any maximum of the density on a bond between two like atoms of a non-metal or metalloid to those atoms.", "Electrons between the atoms, as in an electride, count as an atom's unless the density has a maximum there.", "The values leave out spin–orbit coupling.", "The remaining notes are on the crystal's structure and ground state.", "r²SCAN puts the magnetic metals Cr, Fe and Co too low in energy beside many of their compounds, so one that has been made can seem unstable, most of all where that element is among its competing phases.", "r²SCAN can give a metal moments that are too large, or that the real one lacks, and can choose the wrong order."], "caution": "The crystal's structure or ground state is in some doubt; see the notes after the results.", "values": {"mean_charges_e": {"Ta": 1.15, "Fe": -0.15, "Si": -1.0}, "charges_of_unlike_sites_e": {"Si1": -0.71, "Si2": -1.15}, "mean_basin_volumes_Å3": {"Ta": 13.8, "Fe": 12.0, "Si": 15.1}}, "structure": {"cell": {"a": 6.369, "c": 3.49}, "sites": [["Ta", "3f", 0.4108, 0, 0], ["Fe", "3g", 0.7483, 0, 0.5], ["Si", "1a", 0, 0, 0], ["Si", "2d", "1/3", "2/3", 0.5]], "relaxed_in": "r²SCAN", "starting_structure": "a calculated one from the Open Quantum Materials Database"}, "ground_state": {"method": "r²SCAN", "program": "our DFT code", "energy_above_hull_meV_per_atom": 8, "magnetic_order": "antiferromagnetic"}, "notes_on_the_results": {"notes": ["The remaining notes are on the crystal's structure and ground state.", "The crystal lies 8 meV per atom above another structure of this formula, one from the Materials Project in space group Pnma.", "A non-collinear magnetic order, of which none was calculated, is likely to be lower.", "In its magnetic order, a distortion shifts atoms by up to 0.02 Å, which is averaged out in the structure that is given."]}, "run_times": {"this_property": ["Our DFT code, r²SCAN single point with Bader charges (18 atoms, 360 k-points, spin-polarised): 2.1 min on 16 vCPUs (AMD EPYC)."]}}